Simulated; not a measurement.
{"formula": "LaAuIn", "space_group": "P-62m", "property": "electron–phonon coupling and superconductivity", "method": {"name": "Harmonic phonons and their coupling to the electrons by linear response in PBEsol, with spin–orbit coupling, and then the isotropic Eliashberg equations, with an assumed μ* of 0.13, the conventional value (arXiv:cond-mat/9604124), which we take at the phonons' root mean square energy", "program": "dft", "known_error": "In our tests on 11 heavy superconductors it gave 0.4 to 3.4 times the measured transition temperatures, and typically 0.8 times."}, "notes": ["The mesh of phonons stands for a supercell 13 Å wide. The electrons' smearing of 0.4 eV, with which the phonons were calculated, can hide a weak charge-density wave. For the sums over the Fermi surface, the phonons and their coupling were interpolated onto a much denser mesh.", "With an eighth of the points on the mesh for the Fermi surface, λ comes out within 1%. The full mesh's density of states is within 3% of the converged one. The phonons' own mesh wasn't refined. At q = (0, 0, 0.5) and q = (0.5, 0, 0.5) in the reciprocal axes of the cell that is given, where a distortion would double the primitive cell, the phonons are merely interpolated, so an instability there could be missed.", "A transition temperature of zero means that none was found down to 0.1 K.", "It's in PBEsol since we don't run r²SCAN's linear response with spin–orbit coupling."], "caution": "Some of these results are doubtful; see the notes after them.", "values": {"electron_phonon_coupling_lambda": 0.26, "lambda_by_the_element_that_moves": {"La": 0.08, "Au": 0.1, "In": 0.07}, "three_lowest_branches_share_of_lambda_percent": 28, "most_strongly_coupled_share_of_the_zone_that_gives_half_of_lambda_percent": 44, "superconducting_temperature_K": 0.0, "superconducting_temperature_at_other_mu_star_K": {"0.10": 0, "0.16": 0}, "superconducting_temperature_anisotropic_K": 0.0, "sommerfeld_coefficient_with_phonon_enhancement_mJ_per_K2_per_mol_of_formula_units": 4.0, "states_of_both_spins_at_fermi_level_per_eV_per_atom": 0.45, "plasma_energy_eV": 2.6, "root_mean_square_fermi_speed_1e6_m_per_s": 0.37, "coupling_weighted_logarithmic_mean_phonon_energy_meV": 9.2, "coupling_weighted_root_mean_square_phonon_energy_meV": 11, "lambda_times_mean_square_phonon_energy_meV2": 29, "phonon_energy_below_which_half_of_lambda_lies_meV": 9.8, "highest_phonon_energy_meV": 20}, "structure": {"cell": {"a": 7.835, "c": 4.305}, "sites": [["La", "3f", 0.4143, 0, 0], ["Au", "1a", 0, 0, 0], ["Au", "2d", "1/3", "2/3", 0.5], ["In", "3g", 0.7546, 0, 0.5]], "relaxed_in": "r²SCAN", "starting_structure": "a measured one from the Crystallography Open Database"}, "ground_state": {"method": "r²SCAN", "program": "dft", "energy_above_hull_meV_per_atom": 0, "magnetic_order": "none"}, "notes_on_the_results": {"notes": ["The values aren't for the structure given, but for the one to which it relaxes again in PBEsol without spin–orbit coupling, where its volume is 3.5% smaller.", "The remaining notes are on the crystal's structure and ground state.", "Learned potentials relaxed some other structures of this formula and put them higher, and DFT didn't calculate them, so one may still be lower."]}, "run_times": {"this_property": ["PBEsol single point, 2 runs (9 atoms): 9 s (54 k-points) and 19 s (588 k-points) on 4 vCPUs (AMD EPYC).", "PBEsol relaxation (9 atoms, 225 k-points, 5 steps): 18 s on 4 vCPUs (AMD EPYC).", "PBEsol+SOC DFPT electron–phonon coupling with its ground state, Boltzmann resistivity and Eliashberg equations (9 atoms, 324 k-points, 12-point q-mesh, 6,144-point fine k- and q-mesh): 53 min on 60 vCPUs (Intel Xeon).", "Together these used 53 vCPU-hours."]}}